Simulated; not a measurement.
{"formula": "Ca3VI8", "space_group": "R-3m", "property": "Bader charges", "method": {"name": "r²SCAN+U+rVV10 (U = 1 eV on V), with Bader's analysis of the density", "program": "our DFT code", "known_error": "In our tests on over 100 crystals, our DFT code's and VASP's mean charges of an element differed by 0.01 e in the median, and by about 0.3 e at most, in perchlorates, where our DFT code's match a calculation with all the electrons."}, "notes": ["A Bader charge is not an oxidation state: in a salt it's usually smaller, and in an alloy it also counts how the atoms share the space.", "Our own script averages the atoms' charges, and gives any maximum of the density on a bond between two like atoms of a non-metal or metalloid to those atoms.", "The values leave out spin–orbit coupling.", "The remaining notes are on the crystal's structure and ground state.", "In our tests on five chlorides and bromides, the gap in r²SCAN with a U was up to 1.5 eV too narrow.", "r²SCAN+U+rVV10 can choose the wrong magnetic order, or give one to a crystal that really has none."], "structure": {"cell": {"a": 8.746, "c": 20.948}, "sites": [["Ca", "9d", 0.5, 0, 0.5], ["V", "3b", 0, 0, 0.5], ["I", "6c", 0, 0, 0.2523], ["I", "18h", 0.156, 0.844, 0.5818]], "relaxed_in": "r²SCAN+U+rVV10 (U = 1 eV on V)", "starting_structure": "a calculated one from the Alexandria database"}, "values": {"mean_charges_e": {"Ca": 1.51, "V": 1.24, "I": -0.72}, "mean_basin_volumes_Å3": {"Ca": 14.4, "V": 14.0, "I": 50.0}}, "ground_state": {"method": "r²SCAN+U+rVV10", "program": "our DFT code", "energy_above_hull_meV_per_atom": 18, "magnetic_order": "antiferromagnetic"}, "notes_on_the_results": {"notes": ["The remaining notes are on the crystal's structure and ground state.", "The crystal's relaxation began in space group C2/m with 12 atoms in the primitive cell, and ended within 0.03 Å of the higher symmetry of space group R-3m.", "The spins lie 8.6 Å or more apart and hardly couple, so they would be paramagnetic at all but the lowest temperatures."]}, "run_times": {"this_property": ["Our DFT code, r²SCAN+U+rVV10 single point with Bader charges (24 atoms, 48 k-points, spin-polarised): 55 s on 16 vCPUs (AMD EPYC)."]}}